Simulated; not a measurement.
{"formula": "Cr2Se2BrCl", "space_group": "Pmm2", "property": "Bader charges", "method": {"name": "r²SCAN+rVV10, with Bader's analysis of the density", "program": "our DFT code", "known_error": "In our tests on over 100 crystals, our DFT code's and VASP's mean charges of an element differed by 0.01 e in the median, and by about 0.3 e at most, in perchlorates, where our DFT code's match a calculation with all the electrons."}, "notes": ["Sites are numbered by element in the order of the structure's list, and are given only where an element's atoms differ by 0.05 e or more.", "A Bader charge is not an oxidation state: in a salt it's usually smaller, and in an alloy it also counts how the atoms share the space.", "Our own script averages the atoms' charges, and gives any maximum of the density on a bond between two like atoms of a non-metal or metalloid to those atoms.", "The remaining notes are on the crystal's structure and ground state.", "Without a U, the gap in r²SCAN+rVV10 of a compound with moments on an open d shell can be several times too narrow.", "r²SCAN+rVV10 can choose the wrong magnetic order, or give one to a crystal that really has none."], "caution": "The crystal's structure or ground state is in some doubt; see the notes after the results.", "structure": {"cell": {"a": 3.565, "b": 5.037, "c": 7.513}, "sites": [["Cr", "1a", 0, 0, 0], ["Cr", "1d", 0.5, 0.5, 0.2851], ["Se", "1b", 0, 0.5, 0.0516], ["Se", "1c", 0.5, 0, 0.2344], ["Br", "1b", 0, 0.5, 0.5192], ["Cl", "1c", 0.5, 0, 0.7893]], "relaxed_in": "r²SCAN+rVV10", "starting_structure": "a calculated one, made by putting other elements into a structure from the Materials Project or the Crystallography Open Database and relaxing it with the learned potential PET-OMat"}, "values": {"mean_charges_e": {"Cr": 1.36, "Se": -0.78, "Br": -0.53, "Cl": -0.62}, "charges_of_unlike_sites_e": {"Cr1": 1.38, "Cr2": 1.33}, "mean_basin_volumes_Å3": {"Cr": 10.3, "Se": 26.4, "Br": 33.1, "Cl": 28.4}}, "ground_state": {"method": "r²SCAN+rVV10", "program": "our DFT code", "energy_above_hull_meV_per_atom": 17, "magnetic_order": "ferromagnetic", "kind_of_order_is_decided_in_this_method": false}, "notes_on_the_results": {"notes": ["The remaining notes are on the crystal's structure and ground state.", "Another structure of this formula, one from our own calculations in space group P3m1, lies 16 meV per atom below the crystal.", "The magnetic order is undecided, since the lowest states are too close to rank with confidence.", "The gap depends on the order: in r²SCAN+rVV10 and on the same k-points, another state, with opposed spins and no net moment, has a gap that is 0.06 eV wider."]}, "run_times": {"this_property": ["Our DFT code, r²SCAN+rVV10 single point with Bader charges (6 atoms, 288 k-points, spin-polarised): 98 s on 4 vCPUs (Intel Xeon)."]}}